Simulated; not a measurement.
{"formula": "BaTb2NiO5", "space_group": "Immm", "property": "electronic permittivity and Born charges", "method": {"name": "HSE06 perturbation theory, with the ions held, on the structure from r²SCAN+U (U = 2.4 eV on Ni), in its magnetic order and averaged over that order's domains", "program": "our DFT code", "known_error": "In our tests of HSE06 on 15 magnetic insulators, beside four in which it gave no value or didn't finish, the electronic permittivity was typically 6% from the measured one, and no crystal's mean error was much over 10%, except in two compounds of Eu, whose values were 20 and 51% too high, but no tested crystal had 4f in the core."}, "notes": ["The indices and the reflectance, at normal incidence, hold well below the gap and above the vibrations, and the polarisability is by Clausius and Mossotti's relation. A single permittivity is a mean over directions, and the single index and the reflectance follow from the mean electronic permittivity. The principal indices are listed lowest first, and the birefringence is their spread.", "Tensors have x along a and y in the plane of a and b, and a Born tensor is that of the atom at its site's listed position, with a row for each direction of the field. An element's sites are numbered in the structure's order.", "The structure's stability wasn't tested in HSE06.", "The remaining notes are on the crystal's structure and ground state.", "Tb is calculated as trivalent, with its 4f electrons held in the core, so their moment and levels are left out. Its PAW file is pslibrary's, regenerated with an added f projector that was set by agreement with VASP.", "Tb's filled 4f level can really lie above the anions' bands, and narrow the gap greatly.", "In our tests on oxides of divalent Mn or Ni, the gap in r²SCAN with a U was mostly too narrow, by up to 1.8 eV.", "r²SCAN+U can choose the wrong magnetic order, or give one to a crystal that really has none."], "structure": {"cell": {"a": 3.775, "b": 5.781, "c": 11.396}, "sites": [["Ba", "2a", 0, 0, 0], ["Tb", "4j", 0.5, 0, 0.2971], ["Ni", "2c", 0.5, 0.5, 0], ["O", "2d", 0.5, 0, 0.5], ["O", "8l", 0, 0.2401, 0.3512]], "relaxed_in": "r²SCAN+U (U = 2.4 eV on Ni)", "starting_structure": "a calculated one from the Materials Project"}, "values": {"electronic_permittivity": 4.15, "refractive_index": 2.04, "principal_refractive_indices": [2.022, 2.029, 2.059], "birefringence": 0.037, "reflectance_below_the_gap": 0.117, "electronic_polarisability_Å3_per_formula_unit": 15.2, "electronic_permittivity_tensor": [[4.12, 0, 0], [0, 4.09, 0], [0, 0, 4.24]], "born_charges_e": [{"site": "Ba", "mean": 2.85, "tensor": [[2.78, 0, 0], [0, 3.21, 0], [0, 0, 2.54]]}, {"site": "Tb", "mean": 3.71, "tensor": [[3.63, 0, 0], [0, 3.57, 0], [0, 0, 3.93]]}, {"site": "Ni", "mean": 1.87, "tensor": [[1.82, 0, 0], [0, 1.59, 0], [0, 0, 2.19]]}, {"site": "O1", "mean": -2.3, "tensor": [[-2.49, 0, 0], [0, -1.69, 0], [0, 0, -2.72]]}, {"site": "O2", "mean": -2.46, "tensor": [[-2.34, 0, 0], [0, -2.57, 0.41], [0, 0.47, -2.47]]}]}, "ground_state": {"method": "r²SCAN+U", "program": "our DFT code", "energy_above_hull_meV_per_atom": 3, "magnetic_order_without_4f_moments": "antiferromagnetic"}, "run_times": {"this_property": ["Our DFT code, HSE06 single point (18 atoms, 3×3×3 k-mesh, spin-polarised): 3.0 min on 16 vCPUs (AMD EPYC).", "Our DFT code, HSE06 DFPT permittivity and Born charges with their ground state (18 atoms, 3×3×3 k-mesh, spin-polarised): 13 min on 32 vCPUs (AMD EPYC).", "Together these used 7.8 vCPU-hours."]}}